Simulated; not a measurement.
{"formula": "Y6BiP4", "space_group": "Cmcm", "property": "electric field gradients and quadrupole couplings", "method": {"name": "r²SCAN+rVV10", "program": "dft", "known_error": "These runs use the DFT code's usual PAW data, as the ground state did."}, "notes": ["Spin–orbit coupling is left out, which can move the gradients at and beside Bi. In our tests it moved some heavy elements' by next to nothing, and Bi's in Bi₂Se₃ by over half.", "The gradients are those of the magnetic state, whose order, uneven filling of the orbitals or slight distortion can give a site a gradient or an asymmetry that the structure's symmetry forbids. Where it makes a site's atoms differ, the largest is given. An NQR line leaves out the hyperfine field of that order, which would split it."], "caution": "Some of these results are doubtful; see the notes after them.", "values": {"sites": {"Y1": {"Vzz_1e21_V_per_m2": -1.44, "asymmetry": 0.37}, "Y2": {"Vzz_1e21_V_per_m2": -7.56, "asymmetry": 0.26}, "Y3": {"Vzz_1e21_V_per_m2": 6.39, "asymmetry": 0.01}, "Y4": {"Vzz_1e21_V_per_m2": 1.27, "asymmetry": 1.0}, "Bi": {"Vzz_1e21_V_per_m2": -27.8, "asymmetry": 0.54, "Vzz_axis": "along a", "isotope": "209Bi", "quadrupole_coupling_size_MHz": 284, "highest_NQR_line_MHz": 46.1}, "P1": {"Vzz_1e21_V_per_m2": -0.59, "asymmetry": 0.19}, "P2": {"Vzz_1e21_V_per_m2": -1.36, "asymmetry": 0.21}}}, "structure": {"cell": {"a": 4.07, "b": 13.222, "c": 20.385}, "sites": [["Y", "4a", 0, 0, 0], ["Y", "4c", 0, 0.1613, 0.25], ["Y", "8f", 0, 0.2718, 0.5808], ["Y", "8f", 0, 0.4626, 0.1575], ["Bi", "4c", 0, 0.8381, 0.25], ["P", "8f", 0, 0.0942, 0.1241], ["P", "8f", 0, 0.3629, 0.0418]], "relaxed_in": "r²SCAN+rVV10", "starting_structure": "a calculated one from the Alexandria database"}, "ground_state": {"method": "r²SCAN+rVV10", "program": "dft", "energy_above_hull_meV_per_atom": 0, "magnetic_order": "antiferromagnetic"}, "notes_on_the_results": {"notes": ["The gradients are for atoms at rest. Vzz is the tensor's principal value of largest size. A coupling is the size of eQVzz/h, for the isotope's tabulated quadrupole moment Q (Stone, IAEA, INDC(NDS)-0833, 2021, and for Bi arXiv:2503.19488). A site's number counts its element's sites in the structure's order.", "At Y1, Y2, Y3, Y4, P1 and P2, a coarser mesh of k-points may change the gradient by up to a quarter, or by 0.04 × 10²¹ V/m² where it is small.", "Where the asymmetry is near 1, Vzz's sign and axis say little.", "The remaining notes are on the crystal's structure and ground state.", "DFT often gives a metal weak moments that the real one lacks, so this one's may not be real."]}, "run_times": {"this_property": ["r²SCAN+rVV10 single point with electric field gradients (44 atoms, 96 k-points, spin-polarised): 6.2 min on 16 vCPUs (Intel Xeon).", "r²SCAN+rVV10 single point with electric field gradients on a coarser k-mesh as a check (44 atoms, 60 k-points, spin-polarised): 3.7 min on 16 vCPUs (Intel Xeon).", "Together these used 2.6 vCPU-hours."]}}